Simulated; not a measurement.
{"formula": "Ca2Bi2O5", "space_group": "P-1", "property": "orbital make-up of the electronic states", "method": {"name": "r²SCAN, with Löwdin's projections of the states", "program": "our DFT code", "known_error": "In our tests on 61 crystals, our DFT code and VASP agreed within 0.05 eV on a centre and 1 point on a share nine times in ten, but another choice of orbitals often changes a share by 10 to 60% of itself, and typically moves a centre by 0.1 eV, or by 0.3 for an early metal's d and 0.7 for a metal's p."}, "notes": ["Our DFT code projects the states on free atoms' orbitals, made orthogonal by Löwdin's method, and our own script averages over energy, so counts and shares are approximate.", "A shell's centre is the mean energy of the middle 80% of its filled states, over all its element's atoms, and its marks are the means around their 10% and 90% points. Its count includes its share of the bonds, so a formally empty shell has one too.", "What a shell has below the lowest energy that is counted, as in the 2s bands of N, O and F, is left out, so its count can be short.", "Energies are from the valence-band top, and states are counted down to −12 eV, or −17 for Bi 6s. A shell may have gaps between its marks, so its centre is a mean and needn't be a level. Weight in a distant band can pull a mark far out, and the centre too.", "The shares of the highest filled and the lowest empty state are means over any states that are degenerate with them. Those within 0.3 eV can differ, since a flatter band nearby can outweigh that state.", "The rest of the states lies in shells that aren't named, such as most elements' outer s, or in no orbital, as between the atoms. Most metals' empty p shells aren't projected on, so their neighbours' counts and shares take in part of that weight.", "The empty d shell of Ca is projected on for the shares, and not for the counts.", "The d shell of Ca is wide enough to take in part of the neighbours' states, so its weight in the filled states can be too high.", "These states are calculated without spin–orbit coupling, which would split Bi 6p."], "caution": "The crystal's structure or ground state is in some doubt; see the notes after the results.", "values": {"filled_shells": {"Bi 6s": {"electrons_per_atom": 1.6, "centre_eV": -8.17, "lower_mark_eV": -9.6, "upper_mark_eV": -1.2}, "Bi 6p": {"electrons_per_atom": 1.6, "centre_eV": -3.07, "lower_mark_eV": -4.6, "upper_mark_eV": -1.0}, "O 2p": {"electrons_per_atom": 5.1, "centre_eV": -1.87, "lower_mark_eV": -4.0, "upper_mark_eV": -0.7}}, "shares_within_0.3_eV_of_the_valence_band_top_percent": {"O 2p": 75, "Bi 6s": 12, "Bi 6p": 9, "Ca 3d": 2, "the rest": 3}, "shares_within_0.3_eV_of_the_conduction_band_bottom_percent": {"Bi 6p": 52, "O 2p": 25, "Bi 6s": 5, "Ca 3d": 4, "the rest": 14}, "shares_of_the_highest_filled_state_percent": {"O 2p": 78, "Bi 6s": 11, "Bi 6p": 7, "Ca 3d": 2, "the rest": 2}, "shares_of_the_lowest_empty_state_percent": {"Bi 6p": 52, "O 2p": 23, "Bi 6s": 6, "Ca 3d": 4, "the rest": 14}}, "structure": {"cell": {"a": 10.112, "b": 10.165, "c": 10.524, "alpha": 107.45, "beta": 116.87, "gamma": 93.32}, "sites": [["Ca", "2i", 0.0232, 0.4407, 0.3368], ["Ca", "2i", 0.071, 0.6709, 0.161], ["Ca", "2i", 0.1552, 0.9101, 0.9771], ["Ca", "2i", 0.2992, 0.2841, 0.1855], ["Ca", "2i", 0.3947, 0.653, 0.4848], ["Ca", "2i", 0.3993, 0.8426, 0.8538], ["Bi", "2i", 0.0727, 0.8116, 0.5341], ["Bi", "2i", 0.189, 0.0734, 0.3326], ["Bi", "2i", 0.2507, 0.1655, 0.8215], ["Bi", "2i", 0.2926, 0.5572, 0.0138], ["Bi", "2i", 0.3484, 0.4248, 0.6478], ["Bi", "2i", 0.4793, 0.9305, 0.3051], ["O", "2i", 0.0248, 0.0636, 0.7223], ["O", "2i", 0.0722, 0.5858, 0.9231], ["O", "2i", 0.1029, 0.1203, 0.1382], ["O", "2i", 0.12, 0.4239, 0.5786], ["O", "2i", 0.1362, 0.769, 0.7366], ["O", "2i", 0.152, 0.6708, 0.4081], ["O", "2i", 0.1949, 0.3403, 0.9668], ["O", "2i", 0.2228, 0.8829, 0.22], ["O", "2i", 0.3015, 0.959, 0.6773], ["O", "2i", 0.3254, 0.4049, 0.4339], ["O", "2i", 0.3315, 0.0897, 0.9968], ["O", "2i", 0.3251, 0.606, 0.232], ["O", "2i", 0.3991, 0.8324, 0.0724], ["O", "2i", 0.4286, 0.1331, 0.3409], ["O", "2i", 0.441, 0.638, 0.7257]], "relaxed_in": "r²SCAN", "starting_structure": "a calculated one from the Materials Project"}, "ground_state": {"method": "r²SCAN", "program": "our DFT code", "energy_above_hull_meV_per_atom": 7, "magnetic_order": "none"}, "notes_on_the_results": {"notes": ["The remaining notes are on the crystal's structure and ground state.", "Learned potentials relaxed some other structures of this formula and put them higher, and DFT didn't calculate them, so one may still be lower.", "Without spin–orbit coupling, a wide gap in r²SCAN of an oxide of Bi is typically within about 10% of the measured edge of absorption."]}, "run_times": {"this_property": ["Our DFT code, r²SCAN single point with density of states, 2 runs (54 atoms, 3×3×3 k-mesh, 294-point k-mesh for the density of states): 6.4 to 7.1 min each on 16 vCPUs (AMD EPYC).", "Of these, the runs added for the analysis of the shells (methods run: r²SCAN) used 1.7 vCPU-hours.", "Of these, the runs added for the analysis of the band edges (methods run: r²SCAN) used 1.9 vCPU-hours.", "A calculation may also rest on runs that weren't added for it."]}}